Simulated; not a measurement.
{"formula": "MgInAlTe4", "space_group": "I-4", "property": "doping limits", "method": {"name": "r²SCAN+rVV10 supercells of the charged native defects, at one k-point, corrected for their size, and set against HSE06's band edges", "program": "VASP 6.6.1, with our DFT code for the band edges and the permittivity, and pydefect 0.10.1 for the correction", "known_error": "Where two crystals' limits differed by 0.75 eV or more, the one with the lower value had reached the higher measured carrier density in 26 of 26 p-type pairs, mostly against three oxides, and 36 of 47 n-type ones, and in wide gaps the limits can be too hopeful by 0.7 eV or more."}, "notes": ["A limit is the Fermi level at which the first of these native defects costs nothing, and says nothing of whether a dopant dissolves or is shallow.", "The remaining notes are on the crystal's structure and ground state.", "The gap in r²SCAN+rVV10 is typically 20 to 30% too narrow, by our tests.", "With spin–orbit coupling a gap in r²SCAN+rVV10 is usually too narrow, so it needn't be nearer the real one than the gap without."], "structure": {"cell": {"a": 6.198, "c": 12.212}, "sites": [["Mg", "2a", 0, 0, 0], ["In", "2c", 0, 0.5, 0.25], ["Al", "2b", 0, 0, 0.5], ["Te", "8g", 0.2144, 0.2608, 0.6303]], "relaxed_in": "r²SCAN+rVV10", "starting_structure": "a calculated one, made by putting other elements into a structure from the Materials Project or the Crystallography Open Database and relaxing it with the learned potential PET-OMat"}, "values": {"host_band_gap_eV": 2.18, "p_type_limit_above_valence_band_eV": 0.81, "n_type_limit_below_conduction_band_eV": 0.47, "growth_for_these_limits": "the best for each doping"}, "ground_state": {"method": "r²SCAN+rVV10", "program": "our DFT code", "energy_above_hull_meV_per_atom": 0, "magnetic_order": "none"}, "notes_on_the_results": {"notes": ["The limits are from vacancies of Mg, In, Al and Te; interstitial Mg, In, Al and Te; the antisites Te on Mg, Te on Al, Te on In, Mg on Te, Al on Te, Al on Mg, In on Te, In on Mg, Mg on Al, Mg on In and In on Al. Net charges are in brackets, with any spin. With its electrons paired, each is taken at its usual charges, or, if it has none, at growing charges of both signs, up to one that is too great for it, and beyond 4 only as far as its ions' full charges lead. Unpaired electrons are tried where one of those states has a level for them. A listed state needn't be the defect's stable one anywhere in the gap, and at a high charge may include carriers that the host traps beside it. The supercell has 56 atoms, and its images lie 12.4 Å apart. There, at one mean-value k-point, away from Γ, VASP relaxed 80 defect structures with PBEsol, and then, with r²SCAN+rVV10, each defect's best at each charge that it held. A relaxation stops, often at its first step in the second functional, once it is predicted to gain under 4 meV more in the first or 8 meV in the second, and that gain is counted. One that runs out of steps may have up to 50 meV left. The size correction (after Kumagai and Oba) uses a static permittivity of 9.2 to 10.1 by axis.", "Aligned by the mean electrostatic potential, HSE06's valence-band top lies 0.25 eV below r²SCAN+rVV10's, and its conduction-band bottom 0.18 eV above r²SCAN+rVV10's, whose gap is 1.75 eV with the supercell's settings. These values leave out spin–orbit coupling, which narrows the ground state's gap by 0.24 eV. The chemical potentials are bounded by the crystal's competing phases, calculated in our DFT code with r²SCAN+rVV10 at 0 K. Any lower form of its own formula is ignored.", "p-type limit: 0.81 eV, counted from the valence-band top into the gap. With the Fermi level there, In on Mg (+) costs nothing. This is in the growth that favours p-type doping most, with chemical potentials, counted from the elements at 0 K, of −1.97 eV for Mg, −0.98 eV for In, −1.25 eV for Al and −0.09 eV for Te, in equilibrium with solid MgAl₂Te₄ (structure by analogy), solid MgTe from the Materials Project and solid MgTe₂ from the Materials Project. The limit depends on how stable solid MgAl₂Te₄ really is, for which only a predicted structure was used.", "In that growth, with the Fermi level at the valence-band top, the formation energies, in the order in which the donors would pin it, are −0.81 eV for In on Mg (+), −0.68 eV for Al on Mg (+), −0.87 eV for interstitial Mg (2+), −0.64 eV for interstitial In (3+), −0.63 eV for interstitial Al (3+), 0.44 eV for interstitial In (2+, spin 1/2), 0.54 eV for Te on Mg (2+), 0.87 eV for interstitial Al (2+, spin 1/2), 1.34 eV for Te on Al (3+), 1.01 eV for Te on Al (2+, spin 1/2), 1.58 eV for In on Te (3+), 1.31 eV for the Te vacancy (2+), 3.38 eV for Al on Te (5+), 2.27 eV for Al on Te (3+), 0.78 eV for Te on Mg (+, spin 1/2), 0.80 eV for Te on In (+), 3.37 eV for Al on Te (4+, spin 1/2), 0.89 eV for Te on Al (+), 2.72 eV for Mg on Te (3+, spin 1/2), 0.93 eV for interstitial Mg (+, spin 1/2), 1.94 eV for In on Te (2+, spin 1/2), 2.02 eV for Mg on Te (2+), 1.16 eV for interstitial In (+), 2.96 eV for Al on Te (2+, spin 1/2), 2.32 eV for In on Te (+), 2.51 eV for the Te vacancy (+, spin 1/2), 2.97 eV for Mg on Te (+, spin 1/2) and 3.30 eV for Al on Te (+). Where a defect costs more at a greater charge, by these energies it never takes that charge with the Fermi level in the gap. In on Mg (+) has 4 Te at 2.82 Å, where Mg had 4 Te at 2.80 Å.", "n-type limit: 0.47 eV, counted from the conduction-band bottom into the gap. With the Fermi level there, Mg on In (−) costs nothing. This is in the growth that favours n-type doping most, with chemical potentials, counted from the elements at 0 K, of −1.81 eV for Mg, −0.52 eV for In, −0.79 eV for Al and −0.36 eV for Te, in equilibrium with solid MgAl₂Te₄ (structure by analogy), solid InTe (structure by analogy) and solid In₇Te₁₀ from the Materials Project. The limit depends on how stable solid MgAl₂Te₄ and solid InTe really are, for which only a predicted structure was used.", "In that growth, with the Fermi level at the conduction-band bottom, the formation energies, in the order in which the acceptors would pin it, are −0.47 eV for Mg on In (−), −0.90 eV for the Mg vacancy (2−), −0.37 eV for Mg on Al (−), 0.05 eV for the In vacancy (3−), 0.10 eV for the Al vacancy (3−), 0.44 eV for the In vacancy (2−, spin 1/2), 0.26 eV for the Mg vacancy (−, spin 1/2), 0.58 eV for the Al vacancy (2−, spin 1/2), 0.51 eV for In on Mg (−), 1.47 eV for the Te vacancy (2−), 2.11 eV for interstitial Te (2−), 1.80 eV for the Te vacancy (−, spin 1/2), 1.98 eV for In on Te (−), 2.41 eV for interstitial Te (−, spin 1/2) and 2.88 eV for Al on Te (−). Mg on In (−) has 4 Te at 2.79 Å, where In had 4 Te at 2.81 Å.", "Te on Mg (4+), Te on Mg (3+), Te on In (3+), Te on In (2+), Mg on Te (4+), In on Te (5+) and In on Te (4+) are left out, since each doesn't hold that charge here, and takes electrons from the valence band or from distant atoms. Mg on Te (2−), Mg on Te (−), Al on Te (3−), Al on Te (2−), In on Te (3−), In on Te (2−), In on Al (2−) and In on Al (−) are left out, since each doesn't hold that charge here, and gives electrons to the conduction band or to distant atoms. Whether a defect holds a charge was tested only in PBEsol or r²SCAN, so a state that is left out might be held with the Fermi level between r²SCAN's band edge and HSE06's. A hole or an electron in a wide orbital that is made of a band's own states is taken to move with that band's edge from r²SCAN to HSE06. The formation energies above include that change, which is 0.18 eV for interstitial Mg (+, spin 1/2), 0.18 eV for interstitial Al (2+, spin 1/2), 0.51 eV for Te on Al (3+), 0.25 eV for Te on Al (2+, spin 1/2) and 0.25 eV for Mg on Te (3+, spin 1/2)."]}, "run_times": {"this_property": ["Our DFT code, r²SCAN single point, 2 runs (7 atoms): 9 s (36 k-points) and 17 s (200 k-points) on 4 vCPUs (AMD EPYC).", "Our DFT code, r²SCAN single point with band energies, 2 runs (7 atoms, 36 k-points): 12 s (bands at 27 k-points) and 20 s (bands at 62 k-points) on 4 vCPUs (AMD EPYC).", "Our DFT code, HSE06 single point with band energies (7 atoms, 4×4×4 k-mesh, bands at 2 k-points): 43 s on 16 vCPUs (AMD EPYC).", "Our DFT code, r²SCAN single point with band energies (7 atoms, 75 k-points, bands at 4 k-points): 11 s on 4 vCPUs (Intel Xeon 6975P-C).", "Our DFT code, r²SCAN DFPT Γ-point phonons, permittivity and Born charges with their ground state (7 atoms, 75 k-points, 7×7×7 k-mesh for the density and further k-points of its own for the field's response): 2.9 min on 4 vCPUs (AMD EPYC).", "pydefect, finite-size charge corrections, 123 runs: 2 to 5 s each on 4 vCPUs (AMD EPYC), summing to 6.1 min.", "Its runs, timed or not, include those on the perfect crystal, and any on an element, but not those behind its hull of competing phases."]}}